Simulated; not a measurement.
{"formula": "CsK2AgBr4", "space_group": "Cmcm", "property": "refractive index and optical absorption", "method": {"name": "r²SCAN+rVV10 by independent particles, moved to HSE06's gap, without excitons, local fields, phonons or spin–orbit coupling", "program": "dft", "known_error": "In our tests on 54 crystals with direct gaps over 1.2 eV, it missed the refractive index measured below the gap by 3% on average, while Abbe numbers were about a quarter too high, and absorption near the edge was often only half the measured."}, "notes": ["The onsets rest on HSE06's gap, which is too narrow in such halides, and leave out excitons, which lower a real edge and so take back part of that error. In our tests on five, that gap lay from 1.5 eV under the measured edge of absorption to 0.3 above it.", "The remaining notes are on the crystal's structure and ground state.", "r²SCAN+rVV10 puts Cu's and Ag's filled d levels too high, so such a compound's gap is typically 1 to 2 eV too narrow, and can close."], "caution": "Some of these results are doubtful; see the notes after them.", "values": {"refractive_index_at_long_wavelengths": 1.7, "electronic_permittivity": 2.88, "refractive_index_at_589_nm": 1.73, "refractive_index_at_589_nm_by_polarisation": {"along a": 1.74, "along b": 1.73, "along c": 1.72}, "birefringence_at_long_wavelengths": 0.022, "birefringence_at_589_nm": 0.026, "abbe_number": 31, "onset_of_direct_absorption_at_1_per_μm_eV": 4.37, "onset_above_band_gap_eV": 0.05, "onset_of_direct_absorption_at_10_per_μm_eV": 4.95, "direct_absorption_at_589_nm_per_μm": 0, "efficiency_of_an_ideal_solar_cell_0.5_μm_thick_by_direct_absorption_percent": 0.0}, "structure": {"cell": {"a": 4.621, "b": 15.647, "c": 15.827}, "sites": [["Cs", "4c", 0, 0.1139, 0.25], ["K", "8f", 0, 0.3698, 0.0535], ["Ag", "4c", 0, 0.8448, 0.25], ["Br", "4a", 0, 0, 0], ["Br", "4c", 0, 0.436, 0.25], ["Br", "8f", 0, 0.2641, 0.6191]], "relaxed_in": "r²SCAN+rVV10", "starting_structure": "a calculated one from the Alexandria database"}, "ground_state": {"method": "r²SCAN+rVV10", "program": "dft", "energy_above_hull_meV_per_atom": 18, "magnetic_order": "none"}, "notes_on_the_results": {"notes": ["Every transition is moved up by 0.83 eV, which makes the least direct gap 4.32 eV, as in HSE06. That is also its band gap.", "The transition across r²SCAN+rVV10's least direct gap, at Γ, is weak: its Kane energy 2|p|²/m is 0.76 eV, as a mean over polarisations (0.00 along a, 0.00 along b and 2.3 along c). The first transition at that point whose mean Kane energy is 1 eV or more lies 0.05 eV higher.", "Some polarisation reaches 1 per μm at 4.35 eV, and at 4.48 eV all of them do, a spread of 0.13 eV. By axis, it is first reached at 4.36 eV along a, 4.48 eV along b and 4.35 eV along c.", "Up to 11 eV, the mean ε₂, smoothed by 0.1 eV, has peaks of 1.0 at 5.1 eV, 4.1 at 8.2 eV and 3.2 at 10.3 eV.", "Spin–orbit coupling, which is left out, narrows the band gap by 0.07 eV, and may move the onsets by as much."]}, "run_times": {"this_property": ["HSE06 single point with band energies (16 atoms, 12 k-points, bands at 3 k-points): 19 s on 16 vCPUs (AMD EPYC).", "r²SCAN+rVV10 single point with independent-particle optics (16 atoms, 40 k-points, 20-point k-mesh for the optics, 171 bands, k·p interpolation between the k-points): 85 s on 4 vCPUs (AMD EPYC).", "r²SCAN+rVV10 single point with independent-particle optics (16 atoms, 40 k-points, 1 k-point for the optics, 39 empty bands): 46 s on 4 vCPUs (AMD EPYC).", "Together these used 14 vCPU-minutes."]}}